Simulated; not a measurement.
{"formula": "Cs3CuCl5", "space_group": "I422", "property": "Bader charges", "method": {"name": "r²SCAN+U+rVV10 (U = 3 eV on Cu), with Bader's analysis of the density", "program": "our DFT code", "known_error": "In our tests on over 100 crystals, our DFT code's and VASP's mean charges of an element differed by 0.01 e in the median, and by about 0.3 e at most, in perchlorates, where our DFT code's match a calculation with all the electrons."}, "notes": ["Sites are numbered by element in the order of the structure's list, and are given only where an element's atoms differ by 0.05 e or more.", "A Bader charge is not an oxidation state: in a salt it's usually smaller, and in an alloy it also counts how the atoms share the space.", "Our own script averages the atoms' charges, and gives any maximum of the density on a bond between two like atoms of a non-metal or metalloid to those atoms.", "The remaining notes are on the crystal's structure and ground state.", "In our tests on five chlorides and bromides, the gap in r²SCAN with a U was up to 1.5 eV too narrow.", "r²SCAN+U+rVV10 can choose the wrong magnetic order, or give one to a crystal that really has none.", "With a U, an order of the d orbitals can distort a crystal far more than it really does."], "caution": "The crystal's structure or ground state is in some doubt; see the notes after the results.", "structure": {"cell": {"a": 9.043, "c": 14.68}, "sites": [["Cs", "2a", 0, 0, 0], ["Cs", "2b", 0, 0, 0.5], ["Cs", "8j", 0.1643, 0.6643, 0.25], ["Cu", "4c", 0, 0.5, 0], ["Cl", "4e", 0, 0, 0.2381], ["Cl", "16k", 0.1225, 0.3489, 0.4053]], "relaxed_in": "r²SCAN+U+rVV10 (U = 3 eV on Cu)", "starting_structure": "a calculated one from the Alexandria database"}, "values": {"mean_charges_e": {"Cs": 0.87, "Cu": 0.99, "Cl": -0.72}, "charges_of_unlike_sites_e": {"Cl1": -0.84, "Cl2": -0.69}, "mean_basin_volumes_Å3": {"Cs": 37.7, "Cu": 13.1, "Cl": 34.7}}, "ground_state": {"method": "r²SCAN+U+rVV10", "program": "our DFT code", "energy_above_hull_meV_per_atom": 22, "magnetic_order": "ferromagnetic", "kind_of_order_is_decided_in_this_method": false}, "notes_on_the_results": {"notes": ["The remaining notes are on the crystal's structure and ground state.", "The crystal's relaxation began in space group I4/mcm with 18 atoms in the primitive cell, and didn't keep that symmetry.", "The magnetic order is undecided, since the lowest states are too close to rank with confidence."]}, "run_times": {"this_property": ["Our DFT code, r²SCAN+U+rVV10 single point with Bader charges (18 atoms, 4×4×4 k-mesh, spin-polarised): 1.7 min on 16 vCPUs (Intel Xeon)."]}}